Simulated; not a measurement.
{"formula": "C3H6MnN4O4", "space_group": "Pca2_1", "property": "magnetic ordering temperature, exchange couplings and magnons", "method": {"name": "r²SCAN+rVV10 fit to collinear orders' energies, with a classical Monte Carlo", "program": "The DFT code and UppASD 6.0.2", "known_error": "On insulators in our tests, it came within a quarter of the measured ordering temperature for 8 of 17, and was mostly too high."}, "notes": ["These values belong to the calculated collinear order, which may well not be the real one, and another order would have others.", "The couplings are from the energies of collinear orders, with the relaxed crystal held. 14 runs were made, in cells of up to 144 atoms. The k-meshes have 8 to 27 points.", "The Curie–Weiss temperature is much rougher than an ordering temperature, and can have the wrong sign where couplings compete.", "A coupling's neighbours are the number of such pairs that an atom of its first site has, on average.", "With the same couplings, quantum spins S would have mean-field and Curie–Weiss temperatures (S + 1)/S times as large as these classical ones.", "For Cr, Mn, Fe and Ni, r²SCAN's couplings are about 1.2 to 2.2 times too strong (judging by Alaei et al., arXiv:2504.15764). Classical spins order too low, which partly hides that in the temperature.", "The remaining notes are on the crystal's structure and ground state.", "Without a U, the gap in r²SCAN+rVV10 of a compound with moments on an open d shell can be several times too narrow.", "r²SCAN+rVV10 can choose the wrong magnetic order, or give one to a crystal that really has none."], "caution": "Some of these results are doubtful; see the notes after them.", "values": {"neel_temperature_K": 10, "mean_field_temperature_K": 19, "curie_weiss_temperature_K": -20, "model_keeps_the_order": true, "magnon_bandwidth_meV": 2.0, "fastest_magnon_speed_km_per_s": 1.5, "mean_spins_with_what_they_induce_μB": {"Mn": 5.0}, "chief_couplings": [{"pair": "Mn–Mn", "distance_Å": 5.92, "neighbours": 2, "spins": "opposed", "J_meV": -0.09}, {"pair": "Mn–Mn", "distance_Å": 5.98, "neighbours": 2, "spins": "opposed", "J_meV": -0.01}, {"pair": "Mn–Mn", "distance_Å": 6.39, "neighbours": 2, "spins": "opposed", "J_meV": -1.16}, {"pair": "Mn–Mn", "distance_Å": 6.45, "neighbours": 2, "spins": "opposed", "J_meV": -1.26}, {"pair": "Mn–Mn", "distance_Å": 7.3, "neighbours": 2, "spins": "parallel", "J_meV": -0.01}, {"pair": "Mn–Mn", "distance_Å": 8.11, "neighbours": 2, "spins": "parallel", "J_meV": -0.02}]}, "structure": {"cell": {"a": 9.741, "b": 8.371, "c": 8.108}, "sites": [["Mn", "4a", 0.0617, 0.2474, 0], ["C", "4a", 0.1849, 0.9913, 0.4661], ["C", "4a", 0.2477, 0.7021, 0.423], ["C", "4a", 0.2496, 0.8667, 0.855], ["O", "4a", 0.0442, 0.2464, 0.7287], ["O", "4a", 0.0657, 0.9675, 0.5217], ["O", "4a", 0.0718, 0.2669, 0.2626], ["O", "4a", 0.2506, 0.1179, 0.4949], ["N", "4a", 0.1413, 0.632, 0.4984], ["N", "4a", 0.1465, 0.6021, 0.9146], ["N", "4a", 0.1836, 0.4852, 0.5371], ["N", "4a", 0.1899, 0.468, 0.986], ["H", "4a", 0.0018, 0.3299, 0.3241], ["H", "4a", 0.0546, 0.1497, 0.6622], ["H", "4a", 0.0903, 0.3306, 0.6645], ["H", "4a", 0.1486, 0.2498, 0.3362], ["H", "4a", 0.1442, 0.8998, 0.8265], ["H", "4a", 0.1907, 0.8682, 0.2403]], "relaxed_in": "r²SCAN+rVV10", "starting_structure": "a measured one from the Crystallography Open Database"}, "ground_state": {"method": "r²SCAN+rVV10", "program": "dft", "energy_above_hull_meV_per_atom": 175, "magnetic_order": "antiferromagnetic"}, "notes_on_the_results": {"notes": ["They are fitted to E = −Σ J e·e over pairs of unit vectors, so a positive J favours parallel spins. There are 7 couplings, out to 8.1 Å, which take in those of longer bonds. Of the couplings, 1 is too small to tell from none, and taken as none. The fit misses the energies by 0.01 meV per spin, where those energies span 5.1 meV per spin.", "All of one atom's couplings add up to: Mn +4.97 meV. In such a sum each counts as positive where it favours this order. In the model, parallel spins lie 5.0 meV per spin above this order, with the structure held.", "This order isn't quite stable in the model, but cooling it in UppASD finds nothing that is lower by a thousandth of its energy.", "In one direction its order has next to no stiffness, since its layers or chains are hardly coupled or since couplings cancel, and a lone layer or chain of such spins never quite orders. So the Monte Carlo's figure is only an estimate: the temperature at which the order spreads across the finite sample that was simulated, or across one of its layers. Whether and where the real crystal orders would depend on its anisotropy and on quantum fluctuations, which are left out.", "The magnons are from linear spin-wave theory without anisotropy. The long waves' speed in the slowest direction couldn't be settled.", "The remaining notes are on the crystal's structure and ground state.", "In rougher runs, whose k-points may differ, another magnetic order lies only 2.5 meV per Mn above the one that is given, and has a gap in r²SCAN+rVV10 that is about 0.3 eV narrower."]}, "run_times": {"this_property": ["r²SCAN+rVV10 single point, 14 runs (spin-polarised): from 24 s (72 atoms, 3×3×3 k-mesh) to 34 s (144 atoms, 8 k-points) on 16 vCPUs (AMD EPYC), summing to 6.7 min.", "UppASD, classical Heisenberg Monte Carlo temperature scan with the model's ground state and spin waves (4 spins and 24 couplings per cell, supercells of some thousands of spins): 95 s on 16 vCPUs (AMD EPYC).", "Together these used 2.2 vCPU-hours."]}}